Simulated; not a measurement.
{"formula": "In3Si23", "space_group": "Pm-3n", "property": "lattice thermal conductivity", "of": {"temperature_K": 300}, "method": {"name": "the phonons' Boltzmann equation with three-phonon, four-phonon and isotope scattering but none by electrons, and wave-like tunnelling between branches, on forces from r²SCAN", "program": "The DFT code, phono3py 4.13 and FourPhonon 1.3, with our own scripts for the force constants", "known_error": "In our test on six metals, against the lattice's part in published calculations that have the electrons' scattering, three came within 15% and three were about 2 to 4 times too high, and four carbides and nitrides that we checked for their high values were 4 to 9 times too high."}, "notes": ["The conductivity is a mean over directions, for the perfect lattice as it is at 0 K, whether or not that survives to this temperature.", "The force constants were fitted to the forces in 24 randomly displaced supercells, without the long-range forces of Born charges, which need a gap.", "In r²SCAN the crystal has no gap, or one of under 0.1 eV. Heat that electrons carry, which is most of a good metal's, is left out, and so is their scattering of phonons. In our test, InAs, InSb and black phosphorus, whose calculated gaps are under 0.1 eV, came within 13% of their measured conductivities. Cu, TiC and θ-TaN came within 15% of the lattice's part in published calculations that have that scattering, but W was 4 times as high. Al was about 2 to 3.5 times as high as published even without it. TiN, HfN, TaC and NbC, which were checked for their high values, were 4 to 9 times as high as published lattice parts.", "The strongest bonds set the cubic forces' share, which says little of a loosely held atom.", "The carriers' medians are weighted by the heat that each mode carries, and that of the free path needn't be the product of the other two. These medians follow whichever modes still carry the heat, so more scattering can raise them.", "Branches are counted from the lowest at each wavevector.", "The phonons' mesh has 125 wavevectors, and a listed mode's share of the heat is that of all its equivalent wavevectors together. The modes nearest Γ also stand for the longer waves that the mesh misses, so their shares, and those of the lowest frequencies, depend on the mesh. The four-phonon rates are sampled at random, so the lifetime and share of a mode that is scattered mostly that way can be far off.", "Tunnelling between branches is in the conductivity, and is left out of the shares of the heat and of the medians.", "The grains' walls are taken to scatter every phonon.", "The heat capacity and the diffusivity too are the vibrations' alone.", "The supercells' electrons are smeared by 0.2 eV, which weakens any anomaly that comes from the Fermi surface.", "Wavevectors q are in the reciprocal axes of the conventional cell."], "caution": "Some of these results are doubtful; see the notes after them.", "values": {"conductivity_W_per_m_K": 2.9, "isotopically_pure_conductivity_W_per_m_K": 2.9, "conductivity_in_100_nm_grains_W_per_m_K": 2.5, "frequency_below_which_heat_is_carried_in_100_nm_grains_cm-1": {"50%": 204, "90%": 261}, "percent_of_heat_by_the_lowest_three_branches_in_100_nm_grains": 0, "lattice_thermal_diffusivity_mm2_per_s": 1.7, "isochoric_heat_capacity_MJ_per_m3_K": 1.71, "heat_carriers": {"median_free_path_nm": 18, "median_speed_km_per_s": 3.3, "median_lifetime_ps": 4.6, "percent_of_heat_capacity_that_carries_half_the_heat": 1.8}, "frequency_below_which_heat_is_carried_cm-1": {"50%": 208, "90%": 257}, "percent_of_heat_by_frequency_cm-1": {"0 to 100": 23, "100 to 150": 18, "150 to 200": 6, "200 to 250": 42, "250 to 300": 6, "300 to 350": 4, "over 350": 2}, "percent_of_heat_by_branch": {"1": 0, "2": 0, "3": 0, "4": 0, "5": 0, "6": 0, "7 to 156": 100}, "modes_that_carry_the_most_heat": [{"branch": 68, "at": "q = (2/5, 2/5, 1/5)", "equivalent_wavevectors": 24, "frequency_cm-1": 212, "speed_km_per_s": 5.3, "lifetime_ps": 8.5, "percent_of_heat": 7.5}, {"branch": 67, "at": "q = (2/5, 1/5, 0)", "equivalent_wavevectors": 24, "frequency_cm-1": 214, "speed_km_per_s": 4.9, "lifetime_ps": 8.0, "percent_of_heat": 6.1}, {"branch": 25, "at": "q = (2/5, 1/5, 0)", "equivalent_wavevectors": 24, "frequency_cm-1": 120, "speed_km_per_s": 5.2, "lifetime_ps": 4.3, "percent_of_heat": 4.4}, {"branch": 68, "at": "q = (2/5, 1/5, 0)", "equivalent_wavevectors": 24, "frequency_cm-1": 234, "speed_km_per_s": 4.5, "lifetime_ps": 6.7, "percent_of_heat": 4.2}, {"branch": 68, "at": "q = (2/5, 2/5, 0)", "equivalent_wavevectors": 12, "frequency_cm-1": 208, "speed_km_per_s": 5.3, "lifetime_ps": 7.7, "percent_of_heat": 3.5}, {"branch": 19, "at": "q = (2/5, 1/5, 0)", "equivalent_wavevectors": 24, "frequency_cm-1": 74, "speed_km_per_s": 3.5, "lifetime_ps": 7.3, "percent_of_heat": 3.4}, {"branch": 69, "at": "q = (2/5, 2/5, 1/5)", "equivalent_wavevectors": 24, "frequency_cm-1": 230, "speed_km_per_s": 4.7, "lifetime_ps": 4.6, "percent_of_heat": 3.2}, {"branch": 67, "at": "q = (2/5, 1/5, 1/5)", "equivalent_wavevectors": 24, "frequency_cm-1": 217, "speed_km_per_s": 3.2, "lifetime_ps": 9.8, "percent_of_heat": 3.1}], "heat_capacity_weighted_anharmonic_linewidth_percent_of_frequency": 6.1, "that_linewidth_without_four_phonon_scattering_percent": 2.1, "cubic_forces_at_classical_thermal_displacements_percent_of_harmonic": 18, "four_phonon_percent_of_heat_carrying_phonons_scattering": 19, "tunnelling_percent_of_conductivity": 17}, "structure": {"cell": {"a": 10.189}, "sites": [["In", "6c", 0.25, 0, 0.5], ["Si", "6d", 0.25, 0.5, 0], ["Si", "16i", 0.1842, 0.1842, 0.1842], ["Si", "24k", 0, 0.1173, 0.3074]], "relaxed_in": "r²SCAN", "starting_structure": "a calculated one from the Alexandria database"}, "ground_state": {"method": "r²SCAN", "program": "dft", "energy_above_hull_meV_per_atom": 126, "magnetic_order": "none"}, "notes_on_the_results": {"notes": ["The conductivity would be 26% higher without four-phonon scattering, and 1% higher in the relaxation-time approximation.", "Our own correction for the longest sound waves, which phono3py's mesh samples poorly, gives 2% of the conductivity.", "Tunnelling isn't calculated again for the mean values without four-phonon scattering, with one isotope of each element and in grains, but is held at 0.51 W/(m K).", "By the fitted force constants, the lowest optical mode at Γ is 9 cm⁻¹, with 100% of its kinetic energy on In; and the lowest mode of the waves that double the cell, at X, is 11 cm⁻¹, moving the atoms mostly across the wavevector, with 100% of its kinetic energy on In. Under 40 cm⁻¹ the fit can be off by tens of cm⁻¹, and can hide a weak instability. But a separate calculation by frozen waves gave 11i cm⁻¹ for the lowest optical mode at Γ. So at least one of the two calculations is off there, and the conductivity may be too.", "At 300 K its phonons are strongly damped. Heat then also shifts their frequencies, which is left out, and can change the value by a third or more.", "The fitted force constants give no imaginary phonon.", "Its harmonic spectrum, by frozen waves, leaves it unsettled whether any mode is imaginary. The lowest came out at 11i cm⁻¹ at Γ."]}, "run_times": {"this_property": ["Drawing of randomly displaced supercells: 3 s on 4 vCPUs (AMD EPYC).", "r²SCAN single point, 28 runs: from 72 s (208 atoms, 4 k-points) to 6.8 min (260 atoms, 12 k-points) on 16 vCPUs (AMD EPYC), summing to 81 min.", "phono3py and FourPhonon, phonon Boltzmann transport with three-phonon scattering and randomly sampled four-phonon processes, after a fit of force constants to given forces (52 atoms, 125 three-phonon q-points): 3.6 min on 16 vCPUs (Intel Xeon).", "Together these used 23 vCPU-hours."]}}